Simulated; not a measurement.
{"formula": "RbSbB2O6", "space_group": "Pmn2_1", "property": "infrared spectrum", "method": {"name": "r²SCAN, from the harmonic vibrations at Γ and the Born charges", "program": "dft", "known_error": "In our tests of r²SCAN on 200 measured infrared and Raman lines of 41 crystals, half of the frequencies were within 1.6% and nine in ten within 7%, soft ones worst, but no intensity was compared with a measurement."}, "notes": ["By symmetry, the optical modes are 13A2, seen in Raman spectra alone; and 16A1 + 12B1 + 16B2, seen in both Raman and infrared spectra.", "Only a few kinds of bond are examined in naming a mode's motion, so it may also stretch others.", "The lines are at their harmonic, transverse frequencies, and a negative one is imaginary. Stability away from Γ wasn't calculated. Intensities are areas, averaged over directions and for a mole of the formula as it's written. A relative one has the largest as 100, and is null where symmetry forbids the line. Brackets give the direction of the field that is absorbed. Only the main shares of the kinetic energy are given.", "The values leave out spin–orbit coupling.", "The remaining notes are on the crystal's structure and ground state.", "The gap in r²SCAN is typically 20 to 30% too narrow, by our tests."], "caution": "Some of these results are doubtful; see the notes after them.", "structure": {"cell": {"a": 7.381, "b": 3.837, "c": 9.429}, "sites": [["Rb", "2a", 0, 0.0619, 0], ["Sb", "2a", 0, 0.3762, 0.4045], ["B", "4b", 0.1698, 0.5181, 0.6858], ["O", "2a", 0, 0.5459, 0.7502], ["O", "2a", 0, 0.8769, 0.4064], ["O", "4b", 0.1852, 0.356, 0.2561], ["O", "4b", 0.1928, 0.3862, 0.5527]], "relaxed_in": "r²SCAN", "starting_structure": "a calculated one from the Materials Cloud three-dimensional crystals database, as copied in the data set Massive Atomic Diversity"}, "values": {"infrared_active_lines": 44, "strongest_line_cm-1": null, "as_calculated_for_the_unstable_structure": {"strongest_line_cm-1": 1318, "its_intensity_km_per_mol": 2106, "total_intensity_km_per_mol": 8756, "highest_polar_longitudinal_frequency_cm-1": 1510, "lines": [{"frequency_cm-1": -58, "symmetry": "A2", "relative_intensity": null, "raman_active": true, "kinetic_energy": "O 70%, Rb 16%"}, {"frequency_cm-1": 60, "symmetry": "A1 (∥ c)", "relative_intensity": 0, "raman_active": true, "kinetic_energy": "Rb 85%"}, {"frequency_cm-1": 68, "symmetry": "B2 (∥ b)", "relative_intensity": 0, "raman_active": true, "kinetic_energy": "Rb 72%, Sb 16%"}, {"frequency_cm-1": 82, "symmetry": "B2 (∥ b)", "relative_intensity": 0, "raman_active": true, "kinetic_energy": "Rb 91%"}, {"frequency_cm-1": 83, "symmetry": "A1 (∥ c)", "relative_intensity": 1, "raman_active": true, "kinetic_energy": "Rb 69%, Sb 16%"}, {"frequency_cm-1": 86, "symmetry": "A2", "relative_intensity": null, "raman_active": true, "kinetic_energy": "Rb 79%"}, {"frequency_cm-1": 90, "symmetry": "B1 (∥ a)", "relative_intensity": 2, "raman_active": true, "kinetic_energy": "Rb 69%, O 15%"}, {"frequency_cm-1": 99, "symmetry": "A1 (∥ c)", "relative_intensity": 0, "raman_active": true, "kinetic_energy": "Sb 68%, O 20%"}, {"frequency_cm-1": 129, "symmetry": "A1 (∥ c)", "relative_intensity": 0, "raman_active": true, "kinetic_energy": "O 77%, B 15%"}, {"frequency_cm-1": 129, "symmetry": "B2 (∥ b)", "relative_intensity": 0, "raman_active": true, "kinetic_energy": "O 80%"}, {"frequency_cm-1": 137, "symmetry": "B1 (∥ a)", "relative_intensity": 1, "raman_active": true, "kinetic_energy": "O 88%"}, {"frequency_cm-1": 161, "symmetry": "A2", "relative_intensity": null, "raman_active": true, "kinetic_energy": "O 58%, Sb 37%"}, {"frequency_cm-1": 164, "symmetry": "B2 (∥ b)", "relative_intensity": 0, "raman_active": true, "kinetic_energy": "O 52%, Sb 47%"}, {"frequency_cm-1": 179, "symmetry": "A2", "relative_intensity": null, "raman_active": true, "kinetic_energy": "O 89%", "motion": "turns B₂O₅ groups"}, {"frequency_cm-1": 206, "symmetry": "B1 (∥ a)", "relative_intensity": 0, "raman_active": true, "kinetic_energy": "O 89%", "motion": "turns B₂O₅ groups"}, {"frequency_cm-1": 218, "symmetry": "A1 (∥ c)", "relative_intensity": 0, "raman_active": true, "kinetic_energy": "O 90%", "motion": "shifts B₂O₅ groups"}, {"frequency_cm-1": 218, "symmetry": "B2 (∥ b)", "relative_intensity": 2, "raman_active": true, "kinetic_energy": "O 85%"}, {"frequency_cm-1": 220, "symmetry": "A1 (∥ c)", "relative_intensity": 1, "raman_active": true, "kinetic_energy": "O 94%"}, {"frequency_cm-1": 234, "symmetry": "B1 (∥ a)", "relative_intensity": 4, "raman_active": true, "kinetic_energy": "O 87%"}, {"frequency_cm-1": 234, "symmetry": "B2 (∥ b)", "relative_intensity": 12, "raman_active": true, "kinetic_energy": "O 68%, Sb 26%"}, {"frequency_cm-1": 260, "symmetry": "A1 (∥ c)", "relative_intensity": 9, "raman_active": true, "kinetic_energy": "O 75%, Sb 22%"}, {"frequency_cm-1": 269, "symmetry": "B1 (∥ a)", "relative_intensity": 8, "raman_active": true, "kinetic_energy": "O 86%"}, {"frequency_cm-1": 279, "symmetry": "A2", "relative_intensity": null, "raman_active": true, "kinetic_energy": "O 79%, Sb 18%"}, {"frequency_cm-1": 287, "symmetry": "A2", "relative_intensity": null, "raman_active": true, "kinetic_energy": "O 76%, Sb 22%", "motion": "bends B₂O₅ groups"}, {"frequency_cm-1": 291, "symmetry": "B2 (∥ b)", "relative_intensity": 0, "raman_active": true, "kinetic_energy": "O 90%"}, {"frequency_cm-1": 301, "symmetry": "A1 (∥ c)", "relative_intensity": 2, "raman_active": true, "kinetic_energy": "O 83%"}, {"frequency_cm-1": 331, "symmetry": "B2 (∥ b)", "relative_intensity": 0, "raman_active": true, "kinetic_energy": "O 75%, Sb 23%"}, {"frequency_cm-1": 345, "symmetry": "A1 (∥ c)", "relative_intensity": 12, "raman_active": true, "kinetic_energy": "O 84%", "motion": "bends B₂O₅ groups"}, {"frequency_cm-1": 369, "symmetry": "B2 (∥ b)", "relative_intensity": 0, "raman_active": true, "kinetic_energy": "O 72%, Sb 24%"}, {"frequency_cm-1": 374, "symmetry": "A2", "relative_intensity": null, "raman_active": true, "kinetic_energy": "O 80%, B 18%"}, {"frequency_cm-1": 386, "symmetry": "B1 (∥ a)", "relative_intensity": 4, "raman_active": true, "kinetic_energy": "O 72%, B 16%"}, {"frequency_cm-1": 516, "symmetry": "A2", "relative_intensity": null, "raman_active": true, "kinetic_energy": "O 74%, B 24%", "motion": "bends B₂O₅ groups"}, {"frequency_cm-1": 553, "symmetry": "B1 (∥ a)", "relative_intensity": 5, "raman_active": true, "kinetic_energy": "O 65%, B 25%", "motion": "stretches Sb–O"}, {"frequency_cm-1": 569, "symmetry": "A1 (∥ c)", "relative_intensity": 7, "raman_active": true, "kinetic_energy": "O 78%", "motion": "bends B₂O₅ groups"}, {"frequency_cm-1": 572, "symmetry": "B2 (∥ b)", "relative_intensity": 0, "raman_active": true, "kinetic_energy": "O 82%, B 16%", "motion": "bends B₂O₅ groups"}, {"frequency_cm-1": 650, "symmetry": "B1 (∥ a)", "relative_intensity": 9, "raman_active": true, "kinetic_energy": "O 75%, B 24%", "motion": "bends B₂O₅ groups"}, {"frequency_cm-1": 654, "symmetry": "A2", "relative_intensity": null, "raman_active": true, "kinetic_energy": "O 60%, B 36%", "motion": "bends B₂O₅ groups"}, {"frequency_cm-1": 662, "symmetry": "B1 (∥ a)", "relative_intensity": 2, "raman_active": true, "kinetic_energy": "B 73%, O 26%", "motion": "bends B₂O₅ groups"}, {"frequency_cm-1": 664, "symmetry": "A2", "relative_intensity": null, "raman_active": true, "kinetic_energy": "B 61%, O 37%", "motion": "bends B₂O₅ groups"}, {"frequency_cm-1": 679, "symmetry": "B2 (∥ b)", "relative_intensity": 10, "raman_active": true, "kinetic_energy": "B 63%, O 37%", "motion": "bends B₂O₅ groups"}, {"frequency_cm-1": 679, "symmetry": "A1 (∥ c)", "relative_intensity": 3, "raman_active": true, "kinetic_energy": "B 62%, O 37%", "motion": "bends B₂O₅ groups"}, {"frequency_cm-1": 720, "symmetry": "B2 (∥ b)", "relative_intensity": 4, "raman_active": true, "kinetic_energy": "O 79%, B 21%", "motion": "bends B₂O₅ groups"}, {"frequency_cm-1": 722, "symmetry": "A1 (∥ c)", "relative_intensity": 0, "raman_active": true, "kinetic_energy": "O 81%, B 18%", "motion": "bends B₂O₅ groups"}, {"frequency_cm-1": 849, "symmetry": "A1 (∥ c)", "relative_intensity": 0, "raman_active": true, "kinetic_energy": "O 94%", "motion": "stretches Sb–O"}, {"frequency_cm-1": 851, "symmetry": "B2 (∥ b)", "relative_intensity": 35, "raman_active": true, "kinetic_energy": "O 94%", "motion": "stretches Sb–O"}, {"frequency_cm-1": 899, "symmetry": "A1 (∥ c)", "relative_intensity": 1, "raman_active": true, "kinetic_energy": "O 79%, B 21%", "motion": "stretches B–O symmetrically"}, {"frequency_cm-1": 914, "symmetry": "B2 (∥ b)", "relative_intensity": 0, "raman_active": true, "kinetic_energy": "O 79%, B 18%", "motion": "stretches B–O symmetrically"}, {"frequency_cm-1": 1061, "symmetry": "B1 (∥ a)", "relative_intensity": 6, "raman_active": true, "kinetic_energy": "O 95%", "motion": "stretches B–O symmetrically"}, {"frequency_cm-1": 1069, "symmetry": "A2", "relative_intensity": null, "raman_active": true, "kinetic_energy": "O 95%", "motion": "stretches B–O"}, {"frequency_cm-1": 1217, "symmetry": "B1 (∥ a)", "relative_intensity": 81, "raman_active": true, "kinetic_energy": "B 58%, O 42%", "motion": "stretches B–O antisymmetrically"}, {"frequency_cm-1": 1243, "symmetry": "A2", "relative_intensity": null, "raman_active": true, "kinetic_energy": "B 58%, O 41%", "motion": "stretches B–O"}, {"frequency_cm-1": 1296, "symmetry": "A2", "relative_intensity": null, "raman_active": true, "kinetic_energy": "B 72%, O 28%", "motion": "stretches B–O antisymmetrically"}, {"frequency_cm-1": 1318, "symmetry": "A1 (∥ c)", "relative_intensity": 100, "raman_active": true, "kinetic_energy": "B 74%, O 26%", "motion": "stretches B–O"}, {"frequency_cm-1": 1336, "symmetry": "B1 (∥ a)", "relative_intensity": 56, "raman_active": true, "kinetic_energy": "B 71%, O 29%", "motion": "stretches B–O antisymmetrically"}, {"frequency_cm-1": 1356, "symmetry": "B2 (∥ b)", "relative_intensity": 0, "raman_active": true, "kinetic_energy": "B 71%, O 29%", "motion": "stretches B–O symmetrically"}, {"frequency_cm-1": 1397, "symmetry": "A1 (∥ c)", "relative_intensity": 26, "raman_active": true, "kinetic_energy": "B 68%, O 32%", "motion": "stretches B–O"}, {"frequency_cm-1": 1499, "symmetry": "B2 (∥ b)", "relative_intensity": 9, "raman_active": true, "kinetic_energy": "B 67%, O 33%", "motion": "stretches B–O antisymmetrically"}]}}, "ground_state": {"method": "r²SCAN", "program": "dft", "energy_above_hull_meV_per_atom": 25, "magnetic_order": "none"}, "notes_on_the_results": {"notes": ["The second strongest line, at 1217 cm⁻¹, is 81% as strong as the strongest, so a small error could make them change places. No line or strength counts as a value, since the structure is unstable.", "The Born charges, as means over directions and each element's atoms, are 1.27 for Rb, 5.09 for Sb, 2.23 for B and −1.80 for O. A line's dipole needn't follow from the mean Born charges, since their principal values run from 0.69 to 3.49 for B and from −3.59 to −0.62 for O.", "An imaginary frequency means that in r²SCAN the crystal would distort along that vibration. Moving the atoms along the vibration at 58i cm⁻¹ would lower the space group to P2_1.", "The remaining notes are on the crystal's structure and ground state.", "The crystal lies 25 meV per atom above another structure of this formula, a measured one (COD 7224085) in space group Cc."]}, "run_times": {"this_property": ["r²SCAN DFPT Γ-point phonons, permittivity and Born charges with their ground state (20 atoms, 36 k-points, further k-points of its own for the field's response): 1.8 min on 4 vCPUs (AMD EPYC 9R45)."]}}